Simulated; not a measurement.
{"formula": "KI", "space_group": "Fm-3m", "property": "sound speeds, the Debye temperature, and rough estimates of the thermal conductivity", "method": {"name": "Christoffel's equation for sound, starting from the crystal as relaxed in BEEF-vdW", "program": "VASP 6.6.1", "run_in": "BEEF-vdW", "by_quantity": ["Debye temperature, longitudinal speed of sound, transverse speed of sound: BEEF-vdW, from the elastic constants"], "in_general": "The elastic constants, from strained cells in the ground state's own method, give the speeds and the Debye temperature. Cahill's model gives the conductivity of a glass, and Slack's formula a rough one for the crystal, with no scattering calculated and the anharmonicity guessed from Poisson's ratio. In our test on 51 measured crystals, with r²SCAN's elastic constants, Slack's was typically off by a factor of 2.6, either way. The ground state's own program gives the stresses. Our own scripts fit the elastic constants to them, and apply the published formulas."}, "structure": {"cell": {"a": 7.243}, "sites": [["K", "4a", 0, 0, 0], ["I", "4b", 0.5, 0.5, 0.5]], "relaxed_in": "BEEF-vdW", "starting_structure": "a measured one from the Crystallography Open Database"}, "values": {"longitudinal_sound_speed_of_a_polycrystal_in_km/s": 2.62, "shear_sound_speed_of_a_polycrystal_in_km/s": 1.48, "Debye_mean_of_the_sound_speeds_in_km/s": 1.6, "highest_sound_speed_in_any_direction_in_km/s": 3.05, "lowest_sound_speed_in_any_direction_in_km/s": 1.19, "acoustic_impedance_of_a_polycrystal_in_MRayl": 7.6, "Debye_temperature_from_the_elastic_constants_in_K": 132, "least_lattice_thermal_conductivity_at_300_K_by_Cahill's_model_in_W/(m_K)": 0.23, "lattice_thermal_conductivity_at_300_K_by_Slack's_formula_in_W/(m_K)": 1.9}, "notes_on_the_results": {"notes": ["Sound, from the elastic constants by VASP's BEEF-vdW: in a polycrystal 2.62 km/s lengthwise and 1.48 in shear, from a bulk modulus of 11.4 GPa, a shear modulus of 6.4 GPa and a density of 2.90 g/cm³. Its acoustic impedance is 7.6 MRayl.", "The three waves' speeds in km/s are 3.05, 1.19 and 1.19 along a. Over all directions they range from 1.19 to 3.05.", "Debye temperature: 132 K, from a mean speed of 1.60 km/s, which is over the single crystal's directions and weights the slowest waves most.", "Cahill's model gives 0.23 W/(m K) at 300 K for the conductivity that its lattice would have as a glass, which is roughly the least that it could have.", "Slack's formula gives 1.9 W/(m K) at 300 K, for 2 atoms in the primitive cell and a Grüneisen parameter of 1.57, which is only guessed from Poisson's ratio, 0.26. No scattering of phonons was calculated."]}, "run_times": {"this_calculation": ["The learned potential PET-OMat, finite-difference Hessian to precondition DFT's relaxation, 2 runs (2 atoms): 1 s each on 4 vCPUs (AMD EPYC).", "VASP, BEEF-vdW relaxation in a fixed cell for the elastic constants, 2 runs (2 atoms, 6×6×6 k-mesh, 1 step): 19 to 21 s each on 16 vCPUs (AMD EPYC).", "Together these used 11 vCPU-minutes."]}}